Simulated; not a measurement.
{"formula": "GaNbO4", "space_group": "C2/m", "property": "lattice thermal conductivity", "of": {"temperature_K": 300}, "method": {"name": "the phonons' Boltzmann equation with three-phonon, four-phonon and isotope scattering, and wave-like tunnelling between branches, on forces from r²SCAN", "program": "The DFT code, phono3py 4.13 and FourPhonon 1.3, with our own scripts for the force constants", "known_error": "In our test of r²SCAN near 300 K on 44 crystals that are bonded in three dimensions, it lay typically 13% above single crystals' measured values and 50% above polycrystals', and one in ten was off by a factor of 2."}, "notes": ["The conductivity is a mean over directions, for the perfect lattice as it is at 0 K, whether or not that survives to this temperature.", "The force constants were fitted to the forces in 118 randomly displaced supercells, with Born charges found by perturbation theory with r²SCAN.", "The strongest bonds set the cubic forces' share, which says little of a loosely held atom.", "The carriers' medians are weighted by the heat that each mode carries, and that of the free path needn't be the product of the other two. These medians follow whichever modes still carry the heat, so more scattering can raise them.", "Branches are counted from the lowest at each wavevector.", "The phonons' mesh has 910 wavevectors, and a listed mode's share of the heat is that of all its equivalent wavevectors together. The modes nearest Γ also stand for the longer waves that the mesh misses, so their shares, and those of the lowest frequencies, depend on the mesh.", "Tunnelling between branches is in the conductivity, and is left out of the shares of the heat and of the medians. Tunnelling isn't calculated again for any figure in grains, with one isotope or without four-phonon scattering.", "The grains' walls are taken to scatter every phonon.", "Wavevectors q are in the reciprocal axes of the conventional cell.", "The remaining notes are on the crystal's structure and ground state.", "In a wide-gap oxide of Ti, V, Nb, Ta, Mo or W, the gap in r²SCAN is typically 0 to 15% below the measured edge of absorption, by our tests."], "values": {"conductivity_W_per_m_K": 8.9, "conductivity_by_axis_W_per_m_K": {"a": 7.5, "b": 11, "c": 7.9}, "isotopically_pure_conductivity_W_per_m_K": 8.9, "conductivity_in_100_nm_grains_W_per_m_K": 5.3, "lattice_thermal_diffusivity_mm2_per_s": 3.6, "isochoric_heat_capacity_MJ_per_m3_K": 2.48, "heat_carriers": {"median_free_path_nm": 47, "median_speed_km_per_s": 3.3, "median_lifetime_ps": 12, "percent_of_heat_capacity_that_carries_half_the_heat": 0.65}, "frequency_below_which_heat_is_carried_cm-1": {"50%": 67, "90%": 248}, "percent_of_heat_by_frequency_cm-1": {"0 to 50": 36, "50 to 100": 32, "100 to 150": 14, "150 to 200": 5, "200 to 250": 3, "250 to 300": 2, "300 to 350": 2, "350 to 400": 1, "over 400": 4}, "percent_of_heat_by_branch": {"1": 36, "2": 23, "3": 19, "4": 3, "5": 2, "6": 1, "7 to 36": 15}, "modes_that_carry_the_most_heat": [{"branch": 1, "at": "q = (1/5, 0, 0)", "equivalent_wavevectors": 2, "frequency_cm-1": 18, "speed_km_per_s": 3.1, "lifetime_ps": 440, "percent_of_heat": 4.6}, {"branch": 1, "at": "q = (0, 1/13, 0)", "equivalent_wavevectors": 2, "frequency_cm-1": 21, "speed_km_per_s": 3.2, "lifetime_ps": 260, "percent_of_heat": 3.8}, {"branch": 2, "at": "q = (0, 1/13, 0)", "equivalent_wavevectors": 2, "frequency_cm-1": 25, "speed_km_per_s": 3.8, "lifetime_ps": 190, "percent_of_heat": 3.8}, {"branch": 2, "at": "q = (0, 0, 1/7)", "equivalent_wavevectors": 2, "frequency_cm-1": 25, "speed_km_per_s": 3.2, "lifetime_ps": 190, "percent_of_heat": 2.9}, {"branch": 1, "at": "q = (1/5, 0, −1/7)", "equivalent_wavevectors": 2, "frequency_cm-1": 28, "speed_km_per_s": 3.4, "lifetime_ps": 170, "percent_of_heat": 2.8}, {"branch": 1, "at": "q = (0, 1/13, 1/7)", "equivalent_wavevectors": 4, "frequency_cm-1": 33, "speed_km_per_s": 3.4, "lifetime_ps": 76, "percent_of_heat": 2.1}, {"branch": 1, "at": "q = (0, 0, 1/7)", "equivalent_wavevectors": 2, "frequency_cm-1": 24, "speed_km_per_s": 3.2, "lifetime_ps": 140, "percent_of_heat": 2.0}, {"branch": 3, "at": "q = (1/5, 1/13, 0)", "equivalent_wavevectors": 4, "frequency_cm-1": 64, "speed_km_per_s": 7.1, "lifetime_ps": 15, "percent_of_heat": 1.7}], "heat_capacity_weighted_anharmonic_linewidth_percent_of_frequency": 2.4, "cubic_forces_at_classical_thermal_displacements_percent_of_harmonic": 13, "four_phonon_percent_of_heat_carrying_phonons_scattering": 5, "tunnelling_percent_of_conductivity": 6}, "structure": {"cell": {"a": 12.491, "b": 3.795, "c": 6.622, "beta": 107.9}, "sites": [["Ga", "4i", 0.1976, 0, 0.316], ["Nb", "4i", 0.1035, 0, 0.7323], ["O", "4i", 0.0543, 0, 0.3649], ["O", "4i", 0.1379, 0, 0.0162], ["O", "4i", 0.259, 0, 0.6454], ["O", "4i", 0.3621, 0, 0.2979]], "relaxed_in": "r²SCAN", "starting_structure": "a measured one from the Crystallography Open Database"}, "ground_state": {"method": "r²SCAN", "program": "dft", "energy_above_hull_meV_per_atom": 0, "magnetic_order": "none"}, "notes_on_the_results": {"notes": ["The conductivity would be 5% higher without four-phonon scattering, and unchanged in the relaxation-time approximation.", "Our own correction for the longest sound waves, which phono3py's mesh samples poorly, gives 14% of the conductivity.", "A separate calculation of its harmonic spectrum, by frozen waves, found no imaginary mode at its own wavevectors.", "The remaining notes are on the crystal's structure and ground state.", "The crystal's relaxation began in space group C2 with 12 atoms in the primitive cell, and ended within 0.03 Å of the higher symmetry of space group C2/m."]}, "run_times": {"this_property": ["Drawing of randomly displaced supercells: 1 s on 4 vCPUs (AMD EPYC).", "r²SCAN single point, 92 runs: from 8 s (36 atoms, 2×2×2 k-mesh) to 56 s (48 atoms, 2×2×2 k-mesh) on 4 vCPUs, summing to 32 min.", "r²SCAN single point, 30 runs (60 atoms): from 8 s (8 k-points) to 32 s (2×2×2 k-mesh) on 16 vCPUs, summing to 7.3 min.", "r²SCAN DFPT permittivity and Born charges with their ground state (12 atoms, 72 k-points, 288-point k-mesh for the field's response in a reduced basis): 1.9 min on 16 vCPUs (AMD EPYC).", "phono3py and FourPhonon, phonon Boltzmann transport with three-phonon scattering and randomly sampled four-phonon processes, after a fit of force constants to given forces (12 atoms, 910 three-phonon q-points): 6.1 min on 16 vCPUs (AMD EPYC).", "Together these used 6.2 vCPU-hours."]}}